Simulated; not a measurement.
{"formula": "C40H28MnN2O6", "space_group": "P-1", "property": "orbital make-up of the electronic states", "method": {"name": "r²SCAN+rVV10, with Löwdin's projections of the states", "program": "our DFT code", "known_error": "In our tests on 61 crystals, our DFT code and VASP agreed within 0.05 eV on a centre and 1 point on a share nine times in ten, but another choice of orbitals often changes a share by 10 to 60% of itself, and typically moves a centre by 0.1 eV, or by 0.3 for an early metal's d and 0.7 for a metal's p."}, "notes": ["Our DFT code projects the states on free atoms' orbitals, made orthogonal by Löwdin's method, and our own script averages over energy, so counts and shares are approximate.", "A shell's centre is the mean energy of the middle 80% of its filled states, over all its element's atoms, and its marks are the means around their 10% and 90% points. Its count includes its share of the bonds, so a formally empty shell has one too.", "Energies are from the valence-band top, and states are counted down to −12 eV. A shell may have gaps between its marks, so its centre is a mean and needn't be a level. Weight in a distant band can pull a mark far out, and the centre too.", "The shares of the highest filled and the lowest empty state are means over any states that are degenerate with them. Those within 0.3 eV can differ, since a flatter band nearby can outweigh that state.", "The rest of the states lies in shells that aren't named, such as most elements' outer s, or in no orbital, as between the atoms. Most metals' empty p shells aren't projected on, so their neighbours' counts and shares take in part of that weight.", "The remaining notes are on the crystal's structure and ground state.", "Without a U, the gap in r²SCAN+rVV10 of a compound with moments on an open d shell can be several times too narrow.", "r²SCAN+rVV10 can choose the wrong magnetic order, or give one to a crystal that really has none."], "caution": "Some of these results are doubtful; see the notes after them.", "values": {"filled_shells": {"N 2p": {"electrons_per_atom": 3.2, "centre_eV": -5.52, "lower_mark_eV": -8.8, "upper_mark_eV": -3.5}, "H 1s": {"electrons_per_atom": 0.6, "centre_eV": -7.27, "lower_mark_eV": -10.4, "upper_mark_eV": -4.8}, "Mn 3d": {"electrons_per_atom": 5.2, "centre_eV": -1.89, "lower_mark_eV": -4.6, "upper_mark_eV": -0.1}, "C 2p": {"electrons_per_atom": 2.6, "centre_eV": -6.27, "lower_mark_eV": -10.0, "upper_mark_eV": -2.8}, "O 2p": {"electrons_per_atom": 4.4, "centre_eV": -5.52, "lower_mark_eV": -9.0, "upper_mark_eV": -2.0}}, "shares_within_0.3_eV_of_the_valence_band_top_percent": {"Mn 3d": 62, "O 2p": 20, "N 2p": 7, "C 2p": 4, "H 1s": 1, "the rest": 6}, "shares_within_0.3_eV_of_the_conduction_band_bottom_percent": {"C 2p": 80, "O 2p": 16, "Mn 3d": 1, "the rest": 3}, "shares_of_the_highest_filled_state_percent": {"Mn 3d": 61, "O 2p": 23, "N 2p": 6, "C 2p": 4, "H 1s": 1, "the rest": 6}, "shares_of_the_lowest_empty_state_percent": {"C 2p": 79, "O 2p": 14, "Mn 3d": 2, "N 2p": 1, "the rest": 4}, "other_spins_edge_below_the_valence_band_top_eV": 0.93, "other_spins_edge_above_the_conduction_band_bottom_eV": 0.04, "top_and_bottom_have_opposite_spins": true}, "structure": {"cell": {"a": 8.169, "b": 9.86, "c": 10.712, "alpha": 111.65, "beta": 96.5, "gamma": 107.79}, "sites": [["N", "2i", 0.2554, 0.0672, 0.9263], ["H", "2i", -0.0148, 0.4363, 0.1043], ["H", "2i", 0.0606, 0.1135, 0.7184], ["H", "2i", 0.0807, 0.9235, 0.5168], ["H", "2i", 0.1043, 0.3551, 0.9232], ["H", "2i", 0.1765, 0.7215, 0.5438], ["H", "2i", 0.2103, 0.8371, 0.799], ["H", "2i", 0.2626, 0.8295, 0.1151], ["H", "2i", 0.3249, 0.301, 0.0536], ["H", "2i", 0.3448, 0.0547, 0.4096], ["H", "2i", 0.4063, 0.5924, 0.7291], ["H", "2i", 0.3609, 0.6196, 0.9665], ["H", "2i", 0.4623, 0.5633, 0.1831], ["H", "2i", 0.4836, 0.1045, 0.2364], ["H", "2i", 0.492, 0.8301, 0.342], ["Mn", "1a", 0, 0, 0], ["C", "2i", 0.0203, 0.2033, 0.7052], ["C", "2i", 0.0062, 0.5434, 0.1937], ["C", "2i", 0.0454, 0.3401, 0.8206], ["C", "2i", 0.0592, 0.8171, 0.4258], ["C", "2i", 0.0874, 0.5633, 0.3257], ["C", "2i", 0.1136, 0.7032, 0.4414], ["C", "2i", 0.1232, 0.2982, 0.2443], ["C", "2i", 0.1466, 0.4462, 0.3451], ["C", "2i", 0.1916, 0.1981, 0.2877], ["C", "2i", 0.2868, 0.2585, 0.4297], ["C", "2i", 0.3055, 0.4097, 0.5217], ["C", "2i", 0.3084, 0.9565, 0.8463], ["C", "2i", 0.3615, 0.1723, 0.4809], ["C", "2i", 0.3739, 0.2157, 0.9897], ["C", "2i", 0.3955, 0.4752, 0.6613], ["C", "2i", 0.3979, 0.857, 0.1045], ["C", "2i", 0.4504, 0.2361, 0.6186], ["C", "2i", 0.4671, 0.3879, 0.7087], ["C", "2i", 0.4524, 0.7412, 0.0224], ["C", "2i", 0.479, 0.9892, 0.8277], ["O", "2i", 0.0428, 0.2421, 0.1138], ["O", "2i", 0.1668, 0.0618, 0.199], ["O", "2i", 0.2371, 0.498, 0.4795]], "relaxed_in": "r²SCAN+rVV10", "starting_structure": "a measured one from the Crystallography Open Database"}, "ground_state": {"method": "r²SCAN+rVV10", "program": "our DFT code", "energy_above_hull_meV_per_atom": 215, "magnetic_order": "ferromagnetic", "kind_of_order_is_decided_in_this_method": false}, "notes_on_the_results": {"notes": ["What a shell has below the lowest energy that is counted, as in the 2s bands of N, O and F, is left out, so its count can be short. That limit may run through a band here, so the marks and centres of H 1s and C 2p may depend on it.", "The remaining notes are on the crystal's structure and ground state.", "Its volume ends 7% smaller than in the measured structure from which it began. The calculation leaves out thermal and zero-point expansion.", "The magnetic order is undecided, since the lowest states are too close to rank with confidence. The spins lie 8.2 Å or more apart and hardly couple, so they would be paramagnetic at all but the lowest temperatures."]}, "run_times": {"this_property": ["Our DFT code, r²SCAN+rVV10 single point with density of states (77 atoms, 48 k-points, 336-point k-mesh for the density of states, spin-polarised): 16 min on 16 vCPUs (Intel Xeon)."]}}